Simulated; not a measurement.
{"formula": "Ni3RhGe4", "space_group": "Pm", "property": "optical response and colour of a metal", "method": {"name": "r²SCAN", "program": "dft", "known_error": "In our tests on 21 metals, its reflectance near 633 nm missed the measured one by 4 percentage points in the median, but by 19 to 28 in copper, TiN and AuAl₂, and in an earlier test by 38 in VN."}, "notes": ["The spectrum is that of independent particles, without local fields or spin–orbit coupling. The free electrons' damping isn't calculated, but taken as 0.1 eV. The transitions between bands are smeared by 0.1 eV, and their lifetimes, which would smooth peaks and dips, are left out.", "A reflectance is a flat surface's at normal incidence, and the colour is that of its mirror reflection in daylight. They and ε are means over polarisations. The film is free-standing and has that mean ε, and the sunlight is AM1.5G. The sphere is far smaller than the wavelength, and a value for a range is a mean over photon energy.", "The lowest plasmon is taken as the first energy at which ε₁ rises through zero with an ε₂ under 2, or under 5 if that zero is sharp. The strongest peak of energy loss can lie far higher. Over 8 eV ε₁ often grazes zero, so the plasmon can be many eV wide, and another zero could have counted. Its energy hasn't been tested against measurement."], "values": {"unscreened_plasma_energy_of_free_electrons_eV": 3.95, "least_unscreened_plasma_energy_over_polarisations_eV": 2.85, "polarisation_of_plasmon_and_onset": "in the direction in which the crystal conducts best", "lowest_plasmon_eV": 19.03, "interband_onset_eV": null, "reflectance_percent": {"450 nm": 49, "550 nm": 52, "633 nm": 53, "650 nm": 53}, "permittivity_at_633_nm": {"ε1": 4.9, "ε2": 21}, "interband_ε2": {"0.5 eV": 55, "0.75 eV": 23, "1 eV": 22, "1.25 eV": 25, "1.5 eV": 24, "2 eV": 21, "3 eV": 16, "5 eV": 13}, "colour_CIELAB": {"L*": 77, "a*": -1, "b*": 3, "C*": 3}, "sunlight_absorbed_by_an_opaque_piece_percent": 46, "daylight_through_a_10_nm_film_percent": 22, "width_of_hyperbolic_range_eV": 0.0, "absorption_of_a_small_sphere_in_water_um2_per_um3": {"400 to 700 nm": 13, "700 to 1350 nm": 4.7}, "mean_interband_ε2_from_800_to_2500_nm": 26}, "structure": {"cell": {"a": 5.405, "b": 3.414, "c": 5.981, "beta": 90}, "sites": [["Ni", "1a", 0, 0, 0], ["Ni", "1a", 0.4945, 0, 0.8931], ["Ni", "1b", 0.5049, 0.5, 0.5072], ["Rh", "1b", 0.0038, 0.5, 0.3881], ["Ge", "1a", 0.3174, 0, 0.275], ["Ge", "1a", 0.8054, 0, 0.6251], ["Ge", "1b", 0.1924, 0.5, 0.7808], ["Ge", "1b", 0.69, 0.5, 0.1074]], "relaxed_in": "r²SCAN", "starting_structure": "a calculated one from the Open Quantum Materials Database"}, "ground_state": {"method": "r²SCAN", "program": "dft", "energy_above_hull_meV_per_atom": 0, "magnetic_order": "none"}, "notes_on_the_results": {"notes": ["The free electrons' plasma energy is 3.95 eV (4.6 along b, 4.2 at 3° from a and 2.9 nearly perpendicular to the ab plane). The plasmon is given for light polarised in the direction in which the crystal conducts best. That polarisation's ε₁ first rises through zero at 0.95 eV, but with an ε₂ of 30 that is too damped to count as a plasmon. The lowest zero that is sharp, or has little loss, is the plasmon at 19.03 eV.", "For light polarised in the direction in which the crystal conducts best, the ε₂ of the transitions between bands is already over 1 at 0.3 eV, the lowest energy that is looked at, so no onset is given. A clear window, in which it stays under 1 just above the plasmon, is looked for only where the plasmon lies under 5 eV.", "At 633 nm, depending on the polarisation, the reflectance runs from 47 to 55%, a contrast of 8 points.", "The absorption of a small sphere of it in water has no strong, clear peak between 0.5 and 5 eV, but rises to 40 μm² per μm³ by 5 eV. The sphere's plasmon needs ε₁ near −3.5 and a small ε₂.", "From 1.34 eV to 1.94 eV, ε₁ is negative for one polarisation and positive for another, and that is the widest of several such stretches. But to count as hyperbolic it has to be larger in size than ε₂ in both, and no such range is 0.05 eV wide. Within that stretch it comes nearest at 1.76 eV, where ε is −1.5 + 24i along b and 13 + 18i nearly perpendicular to the bc plane."]}, "run_times": {"this_property": ["r²SCAN single point with independent-particle optics (8 atoms, 512 k-points, 121 bands, k·p interpolation between the k-points): 4.0 min on 4 vCPUs (AMD EPYC)."]}}